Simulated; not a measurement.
{"formula": "Ba2SrTeO6", "space_group": "R-3", "property": "point defect", "of": {"defect": "interstitial O"}, "method": {"name": "r²SCAN supercell at one k-point, searched from several starting structures in PBEsol, relaxed in VASP, given its energies by single points in our DFT code, corrected for its size, and set against HSE06's band edges", "program": "VASP 6.6.1 for the supercells' structures, with our DFT code for their energies, our DFT code for the band edges and the permittivity, and pydefect 0.10.1 for the correction", "known_error": "This sort of defect wasn't checked systematically, but donors' levels deeper than 0.1 eV were 0.4 eV from measured ones on average, and anion vacancies' 0.6 eV; formation energies were 0.5 eV off for Schottky and Frenkel pairs, nearly all in halides, and a like calculation of neutral oxygen vacancies was 0.8 eV off. All those tests but the oxygen vacancies' had VASP's energies for the supercells, and not our DFT code's. The cells weren't relaxed again in our DFT code, which would usually change the energies only slightly. A capture's relaxation and emission peak are more sensitive to that."}, "notes": ["Charges from +2 to −2 were calculated, in a supercell of 60 atoms whose images lie 10.4 Å apart. There, at one mean-value k-point, away from Γ, VASP relaxed 16 defect structures with PBEsol, and then, with r²SCAN, the best at each charge that the defect held. A relaxation stops, often at its first step in the second functional, once it is predicted to gain under 4 meV more in the first or 8 meV in the second, and that gain is counted. One that runs out of steps may have up to 50 meV left. The size correction (after Kumagai and Oba) uses a static permittivity of 15.0 to 19.5 by axis.", "The remaining notes are on the crystal's structure and ground state.", "The gap in r²SCAN is typically 20 to 30% too narrow, by our tests."], "caution": "Some of these results are doubtful; see the notes after them.", "values": {"host_band_gap_eV": 5.28, "stable_charges": [1, 0, -2], "transition_levels": [{"charges": "+1/0", "above_valence_band_eV": 1.0, "below_conduction_band_eV": 4.28}, {"charges": "0/-2", "above_valence_band_eV": 3.24, "below_conduction_band_eV": 2.04}], "formation_energy_with_fermi_level_at_valence_band_top_eV": {"+1": 1.27, "0": 2.28, "-1": 5.74, "-2": 8.75}, "formation_energy_with_fermi_level_in_mid_gap_eV": 2.28, "growth_for_these_energies": {"favours_the_defect": "most", "chemical_potentials_from_elements_at_0_K_eV": {"O": -1.1}, "in_equilibrium_with": ["O₂ gas at 1000 K and 1 bar"]}, "opposite_growth": {"chemical_potentials_from_elements_at_0_K_eV": {"O": -2.43}, "in_equilibrium_with": ["solid SrO from the Materials Project", "solid Ba₂OTe from the Materials Project"], "adds_to_formation_energy_eV": 1.33}, "unpaired_electrons": {"+1": 1, "0": 0, "-2": 0}, "capture_of_a_carrier": {"charge_before": -2, "captures": "hole", "zero_phonon_line_eV": 3.02, "relaxation_energy_eV": 0.92, "mean_phonon_energy_meV": 49, "huang_rhys_factor": 18.7, "classical_barrier_to_nonradiative_capture_eV": 1.19, "emission_peak_if_radiative_eV": 2.09, "emission_width_at_300_K_eV": 0.58}}, "structure": {"cell": {"a": 6.113, "c": 14.745}, "sites": [["Ba", "6c", 0, 0, 0.2516], ["Sr", "3a", 0, 0, 0], ["Te", "3b", 0, 0, 0.5], ["O", "18f", 0.0399, 0.4721, 0.2422]], "relaxed_in": "r²SCAN", "starting_structure": "a calculated one from the Materials Project"}, "ground_state": {"method": "r²SCAN", "program": "our DFT code", "energy_above_hull_meV_per_atom": 0, "magnetic_order": "none"}, "notes_on_the_results": {"notes": ["Aligned by the mean electrostatic potential, HSE06's valence-band top lies 0.80 eV below r²SCAN's, and its conduction-band bottom 0.24 eV above r²SCAN's, whose gap is 4.24 eV with the supercell's settings. These values leave out spin–orbit coupling, which hardly changes the ground state's gap. Unless it is said below, a deep level stays put while those edges move, so its depth changes by that edge's shift.", "The formation energies and levels are from single points in our DFT code with r²SCAN, at the same k-point, on the structures that VASP relaxed: the perfect cell's and the defect's at charges of +2, +1, 0, −1 and −2. The elements' energies are our DFT code's too, as the chemical potentials are. The structures, the spins, the orbitals that decide which states count and the relaxation that follows a capture are VASP's. So are r²SCAN's own gap and band edges above, and the energy by which the perfect crystal traps a carrier, which therefore compares only roughly with the energies here.", "The level (0/−2) takes more than one electron at once (negative U), and there the charge −1 lies 0.22 eV higher.", "At a charge of −2, it has 1 Te at 2.02 Å, 2 O at 2.39 to 2.42 Å, 1 Sr at 2.40 Å and 2 Ba at 2.49 to 2.55 Å, and one O atom has moved 1.2 Å away from it. At a charge of 0, it has 1 O at 1.50 Å. At a charge of +1, with one unpaired electron and 62% of the atoms' spin on three O, it has 1 O at 1.42 Å.", "From its element at 0 K, whatever else that would form, it costs 1.10 eV less.", "At a charge of −2 the defect can capture a hole from the valence-band top, which frees 3.02 eV. The atoms then move, by 3.1 amu^½ Å in mass-weighted distance, and give 0.92 eV to phonons, so the emission peaks at 2.09 eV. Of that relaxation, 0.39 eV is the correction for the cell's size, mostly for the ions' polarisation beyond it. The motion and its forces are only those within the cell. By the forces that set off that motion, the phonons' mean energy is 49 meV, and so the Huang–Rhys factor is 19. That makes the band 0.50 eV wide at half its height in the cold, and 0.58 eV at 300 K. The two states' parabolas cross 1.2 eV up, which is the classical barrier to capture without light. Any error in HSE06's gap passes into these energies. This capture is at the level (−1/−2), 3.02 eV above the valence-band top and 2.26 eV below the conduction-band bottom. That isn't among the levels above, since the state at a charge of −1 misses being stable by 0.22 eV where it comes nearest. In that state, with one unpaired electron and 85% of the atoms' spin on two O, it has 1 Te at 2.05 Å, 2 O at 2.08 to 2.40 Å, 1 Sr at 2.48 Å and 2 Ba at 2.58 to 2.62 Å, and one O atom has moved 1.0 Å away from it. Stiff modes rule the phonons' mean energy, so the Huang–Rhys factor is a lower bound. The hole is taken from its band's edge, though by this method it first traps itself in this crystal, by 0.64 eV, which would lower the zero-phonon line by as much. In our tests in GaN, this method's emission peaks were 0.15 to 0.9 eV too low.", "At a charge of 0 at least one starting structure didn't settle, or rearranged the whole cell, and is left out.", "With the Fermi level at the valence-band top, the formation energy is 2.52 eV at a charge of +2. By these runs that charge is never stable, and in a larger cell the defect may not keep it.", "O₂ is taken as no richer than at 1000 K and 1 bar, and all else is at 0 K. With the Fermi level less than 0.90 eV below the conduction-band bottom its energy is below zero, so it would form until it had pushed the Fermi level back.", "Each charge's spin was chosen at a k-point that splits degenerate levels, and in PBEsol unless another came close there, so a higher one may be the true one. Only its likeliest places were calculated, so a lower one may have been missed. Only the nearest neighbours are listed, so longer bonds may be left out. HSE06 often makes so wide a gap too narrow, by a few tenths of an eV or, in the widest, by over 2 eV, so levels may lie further from one edge or both than is given, and one just inside the true gap may be missed. The edges' error also passes into the formation energies of charged states, and of those with a shallow or localised carrier."]}, "run_times": {"this_property": ["Our DFT code, r²SCAN single point, 7 runs: from 6 s (10 atoms, 4×4×4 k-mesh) to 53 s (61 atoms, 1 k-point, spin-polarised, charged cell) on 4 vCPUs, summing to 3.6 min.", "Our DFT code, HSE06 single point with band energies (10 atoms, 3×3×3 k-mesh, bands at 4 k-points): 30 s on 16 vCPUs (AMD EPYC).", "Our DFT code, r²SCAN single point with band energies (10 atoms, 5×5×5 k-mesh, bands at 4 k-points): 7 s on 4 vCPUs (AMD EPYC).", "Our DFT code, r²SCAN DFPT Γ-point phonons, permittivity and Born charges with their ground state (10 atoms, 4×4×4 k-mesh, further k-points of its own for the field's response): 24 s on 16 vCPUs (AMD EPYC).", "pydefect, finite-size charge corrections, 17 runs: 2 to 3 s each on 4 vCPUs, summing to 40 s.", "Its runs, timed or not, include those on the perfect crystal, and any on an element, but not those behind its hull of competing phases."]}}